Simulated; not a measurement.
{"material": "amorphous C₆₃Si₂₁N₁₆ at 2.196 g/cm³", "nominal_atomic_percent": {"C": 63.0, "N": 16.0, "Si": 21.0}, "how_its_cells_were_made": "Learned potentials (NEPs) cooled 6 melts of about 100 atoms (starting temperature 3800 to 4400 K) at 33 to 150 K/ps, at the stated density. Of several coolings of each, the amorphous one of lowest energy was annealed by the learned potential PET-MAD. The amorphous ones were 4 from NEP89. VASP, in r²SCAN+rVV10 without spin, then relaxed each glass's atoms at 0 K. Springs hindered gas molecules from forming while it was hot. The density is an input. So fast a quench leaves far more dangling bonds than a real film has, and the composition may really crystallise or unmix.", "cell": "Number 3 of 4. One cell's values scatter about the glass's.", "atoms_in_the_cell": {"C": 63, "N": 16, "Si": 21}, "structure": {"method": "A learned potential's quench, last relaxed in r²SCAN+rVV10 by our DFT code.", "cubic_cell_side_angstrom": 10.59, "positions_angstrom": {"C": [[7.99, 10.05, 5.91], [3.85, 3.04, 9.73], [6.74, 0.99, 2.46], [3.32, 7.04, 9.82], [7.42, 0.42, 5.06], [8.99, 8.67, 4.1], [2.63, 10.26, 0.58], [0.53, 2.7, 0.81], [6.91, 1.66, 5.76], [8.2, 9.69, 1.67], [3.97, 6.16, 4.64], [9.91, 3.43, 0.6], [8.33, 5.54, 4.55], [8.27, 3.66, 6.1], [8.36, 9.79, 3.2], [7.38, 8.22, 8.9], [1.9, 8.32, 5.95], [1.7, 0.46, 0.7], [8.03, 8.87, 7.83], [7.48, 3.27, 3.79], [6.26, 8.76, 9.69], [9.89, 7.54, 10.18], [7.38, 3.46, 1.18], [9.45, 5.53, 7.01], [0.73, 9.89, 3.53], [3.9, 9.64, 0.41], [2.46, 6.3, 4.4], [2.93, 10.43, 7.11], [9.77, 8.77, 10.58], [9.88, 0.61, 0.79], [6.8, 6.31, 10.21], [7.58, 0.49, 1.26], [1.5, 3.28, 8.68], [9.23, 6.65, 9.06], [9.29, 6.8, 7.47], [3.69, 10.54, 8.25], [9.91, 4.87, 0.14], [4.72, 3.85, 10.45], [9.49, 9.77, 0.8], [2.5, 3.18, 9.4], [0.72, 3.24, 6.39], [1.32, 5.88, 5.21], [9.76, 5.24, 9.39], [5.06, 10.37, 1.05], [6.0, 7.59, 0.16], [7.74, 6.92, 9.35], [0.53, 1.26, 0.76], [7.52, 0.23, 3.65], [7.78, 4.64, 3.62], [8.69, 2.78, 0.89], [5.24, 0.48, 2.21], [9.85, 4.48, 8.1], [9.05, 4.9, 5.7], [8.73, 1.37, 1.0], [0.5, 3.58, 7.74], [6.67, 2.65, 2.54], [8.69, 8.81, 5.6], [2.37, 9.29, 6.54], [7.74, 10.14, 7.31], [4.54, 5.08, 5.17], [8.77, 8.05, 6.84], [7.64, 2.86, 5.17], [1.38, 7.36, 5.07]], "N": [[0.56, 3.51, 3.59], [3.59, 7.59, 8.77], [1.62, 2.3, 5.84], [6.13, 1.15, 9.12], [5.56, 5.54, 2.1], [6.4, 7.77, 3.25], [0.59, 6.95, 2.32], [4.3, 2.29, 7.14], [8.32, 6.76, 1.96], [2.51, 2.12, 2.84], [5.15, 2.97, 2.59], [0.8, 0.41, 3.92], [5.16, 4.13, 5.53], [3.63, 7.38, 2.27], [2.73, 4.76, 1.94], [4.08, 1.46, 4.82]], "Si": [[4.2, 7.79, 0.75], [4.46, 4.31, 1.63], [4.99, 6.76, 3.2], [6.43, 10.59, 10.42], [7.98, 7.13, 3.78], [0.26, 8.06, 3.68], [4.5, 1.61, 8.67], [1.36, 2.09, 4.12], [5.23, 2.41, 5.72], [7.1, 8.09, 1.63], [2.27, 6.33, 2.59], [6.56, 4.21, 10.08], [7.29, 1.24, 7.74], [1.64, 3.43, 2.12], [4.14, 1.66, 3.12], [0.21, 4.48, 5.05], [4.39, 9.18, 9.15], [3.08, 1.46, 6.25], [7.27, 5.19, 1.94], [8.18, 3.4, 7.94], [9.96, 6.49, 1.13]]}}, "density": {"method": "It's an input.", "g_per_cm3": 2.2}, "pressure": {"method": "The static pressure at that density, in r²SCAN+rVV10 by our DFT code.", "known_error": "It was within 1.5 GPa of VASP's in 19 films. It depends on the quench, and isn't a prediction of a deposited film's stress.", "gpa": -4.5}, "thermal_conductivity": {"method": "Calculated by the harmonic theory of Allen and Feldman, in r²SCAN+rVV10 without spin, by our plane-wave PAW DFT code. That relaxed the cell's atoms again at its volume, to 0.003 eV/Å, and found its force constants by perturbation theory, at 500 eV and the k-point (¼, ¼, ¼). They were interpolated to 4×4×4 wavevectors. The long-ranged forces of the Born charges are left out in this cell, where the filled and empty levels at that k-point, which may be a defect's, lie within 0.5 eV, and the levels there are smeared by 0.05 eV. A mode's diffusivity sums its couplings to the others by the heat flux, and we gave that sum's delta function a Gaussian's standard deviation of 2.1 meV, which is four spacings of the lower half of the modes. The modes have Bose–Einstein statistics, and the structure is frozen at every temperature. Anharmonicity, the long free paths of sound waves, any electrons' heat and a film's interfaces are left out.", "known_error": "It failed its check, and can read far too low. For 17 films of silicon nitride, silicon and carbon at room temperature, it gave a median 0.7 of the measured value, and 0.4 to 1.0 for eight in ten. It told them apart no better than one constant does. Hydrogenated silicon came out at a third of the measured value, and a bulk diamond-like carbon at under a tenth. Three carbon films read 0.8 to 1.5 at room temperature, and 0.4 to 0.9 at 100 K.", "cautions": ["Some of these results are doubtful; see the notes after them."], "at_300_k_w_per_m_k": 1.02, "along_x_y_and_z_at_300_k_w_per_m_k": [0.89, 1.24, 0.946], "by_temperature_w_per_m_k": {"100 K": 0.361, "150 K": 0.59, "200 K": 0.775, "250 K": 0.917, "300 K": 1.02, "400 K": 1.17, "500 K": 1.25, "600 K": 1.31}, "notes_on_the_results": {"cautions": ["In this cell, halving or doubling the Gaussian changes the value at 100 K by 16%."]}}, "notes_on_the_results": {"remarks": ["2 of the 6 melts ended with crystallites or stacked layers, and are left out."]}, "run_times": ["r²SCAN+rVV10 relaxation, perturbation theory and Allen–Feldman sums in our DFT code (100 atoms): 434 s on 16 vCPUs (AMD EPYC)."]}